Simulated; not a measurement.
{"series": "Ions by the loss of SiH3 from AlMeₙ(SiH3), in the gas", "what_changes": "the number of Me ligands, n", "about": "These values are gathered from the members' own records, and the series may have further members that aren't given here. A pair of members is compared in the methods that have both. The methods disagree on it if two put it in opposite orders, each by more than any stated margin, and it's otherwise too close to tell if one is within that margin. Signs are counted likewise. A percentage is null where the mean size is within the margin. Agreement between methods doesn't show that they're right.", "quantities": [{"quantity": "the threshold at 0 K of dissociative attachment, with the electron on what is lost, in eV", "methods_and_checks": ["A threshold is the least energy that an electron has to bring for the parts at rest, with no barrier or resonance calculated, and a negative one means that the step gives out energy. Single points in PySCF, in a triple-zeta basis with diffuse functions (quadruple zeta for CCSD(T)), on ωB97X-D3(BJ) structures, with a shared spin–orbit shift and, unless the value is vertical, zero-point energy. A member may never have been made. Each ion has the lowest form that any start reached. Other isomers weren't searched for, and may lie lower. Thresholds of attachment aren't checked against measurements."], "members": [{"member": "e⁻ + Al(SiH3) → Al + SiH3⁻", "ωB97M-V": 1.02, "PBE0-D3(BJ)": 1.04, "r²SCAN-D4": 0.94, "B2GP-PLYP-D3(BJ)": 1.14, "CCSD(T)": 1.05}, {"member": "e⁻ + AlMe(SiH3) → AlMe + SiH3⁻", "ωB97M-V": -0.13, "PBE0-D3(BJ)": 0.28, "r²SCAN-D4": 0.36, "B2GP-PLYP-D3(BJ)": 0.22, "CCSD(T)": 0.02}, {"member": "e⁻ + AlMe2(SiH3) → AlMe2 + SiH3⁻", "ωB97M-V": 1.63, "PBE0-D3(BJ)": 1.6, "r²SCAN-D4": 1.53, "B2GP-PLYP-D3(BJ)": 1.72, "CCSD(T)": 1.67}], "agreement": {"margin": 0.05, "all methods": {"on_each_member's_sign": {"agree": 2, "disagree": 1}, "on_each_pair's_order": {"agree": 3, "disagree": 0}}, "PBE0-D3(BJ) against ωB97M-V": {"on_each_member's_sign": {"agree": 2, "disagree": 1}, "on_each_pair's_order": {"agree": 3, "disagree": 0}, "mean_difference": 0.133, "mean_absolute_difference_as_percent_of_the_mean_size": 16.5, "mean_absolute_difference_in_changes_between_members_as_percent_of_their_mean_size": 25.0}, "r²SCAN-D4 against ωB97M-V": {"on_each_member's_sign": {"agree": 2, "disagree": 1}, "on_each_pair's_order": {"agree": 3, "disagree": 0}, "mean_difference": 0.103, "mean_absolute_difference_as_percent_of_the_mean_size": 24.1, "mean_absolute_difference_in_changes_between_members_as_percent_of_their_mean_size": 33.5}, "B2GP-PLYP-D3(BJ) against ωB97M-V": {"on_each_member's_sign": {"agree": 2, "disagree": 1}, "on_each_pair's_order": {"agree": 3, "disagree": 0}, "mean_difference": 0.187, "mean_absolute_difference_as_percent_of_the_mean_size": 20.1, "mean_absolute_difference_in_changes_between_members_as_percent_of_their_mean_size": 14.8}, "CCSD(T) against ωB97M-V": {"on_each_member's_sign": {"agree": 2, "disagree": 0, "too_close_to_tell": 1}, "on_each_pair's_order": {"agree": 3, "disagree": 0}, "mean_difference": 0.0733, "mean_absolute_difference_as_percent_of_the_mean_size": 7.9, "mean_absolute_difference_in_changes_between_members_as_percent_of_their_mean_size": 6.8}}}, {"quantity": "the threshold at 0 K of dissociative ionisation, in eV", "methods_and_checks": ["A threshold is the least energy that an electron has to bring for the parts at rest, with no barrier or resonance calculated, and a negative one means that the step gives out energy. Single points in PySCF, in a triple-zeta basis with diffuse functions (quadruple zeta for CCSD(T)), on ωB97X-D3(BJ) structures, with a shared spin–orbit shift and, unless the value is vertical, zero-point energy. A member may never have been made. Each ion has the lowest form that any start reached. Other isomers weren't searched for, and may lie lower. The check that follows covers only the members that are marked as within it. On 16 measured thresholds of dissociative ionisation (of halomethanes, three hydrides and three carbonyls), ωB97M-V is off by a mean of 0.25 eV (2.1%), which passes the limit of 3% that was set beforehand, as do its trends."], "members": [{"member": "e⁻ + Al(SiH3) → Al⁺ + SiH3 + 2 e⁻", "ωB97M-V": 8.13, "PBE0-D3(BJ)": 8.44, "r²SCAN-D4": 8.37, "B2GP-PLYP-D3(BJ)": 8.26, "CCSD(T)": 8.39}, {"member": "e⁻ + AlMe(SiH3) → AlMe⁺ + SiH3 + 2 e⁻", "ωB97M-V": 9.06, "PBE0-D3(BJ)": 9.24, "r²SCAN-D4": 9.18, "B2GP-PLYP-D3(BJ)": 9.14, "CCSD(T)": 9.25}, {"member": "e⁻ + AlMe2(SiH3) → AlMe2⁺ + SiH3 + 2 e⁻", "ωB97M-V": 9.08, "PBE0-D3(BJ)": 9.11, "r²SCAN-D4": 9.06, "B2GP-PLYP-D3(BJ)": 9.07, "CCSD(T)": 9.21}], "agreement": {"margin": 0.05, "all methods": {"on_each_member's_sign": {"agree": 3, "disagree": 0}, "on_each_pair's_order": {"agree": 2, "disagree": 0, "too_close_to_tell": 1}}, "PBE0-D3(BJ) against ωB97M-V": {"on_each_member's_sign": {"agree": 3, "disagree": 0}, "on_each_pair's_order": {"agree": 2, "disagree": 0, "too_close_to_tell": 1}, "mean_difference": 0.173, "mean_absolute_difference_as_percent_of_the_mean_size": 2.0, "mean_absolute_difference_in_changes_between_members_as_percent_of_their_mean_size": 29.5}, "r²SCAN-D4 against ωB97M-V": {"on_each_member's_sign": {"agree": 3, "disagree": 0}, "on_each_pair's_order": {"agree": 2, "disagree": 0, "too_close_to_tell": 1}, "mean_difference": 0.113, "mean_absolute_difference_as_percent_of_the_mean_size": 1.4, "mean_absolute_difference_in_changes_between_members_as_percent_of_their_mean_size": 27.4}, "B2GP-PLYP-D3(BJ) against ωB97M-V": {"on_each_member's_sign": {"agree": 3, "disagree": 0}, "on_each_pair's_order": {"agree": 2, "disagree": 0, "too_close_to_tell": 1}, "mean_difference": 0.0667, "mean_absolute_difference_as_percent_of_the_mean_size": 0.8, "mean_absolute_difference_in_changes_between_members_as_percent_of_their_mean_size": 14.7}, "CCSD(T) against ωB97M-V": {"on_each_member's_sign": {"agree": 3, "disagree": 0}, "on_each_pair's_order": {"agree": 2, "disagree": 0, "too_close_to_tell": 1}, "mean_difference": 0.193, "mean_absolute_difference_as_percent_of_the_mean_size": 2.2, "mean_absolute_difference_in_changes_between_members_as_percent_of_their_mean_size": 13.7}}}, {"quantity": "the threshold at 0 K of dissociative attachment, with the electron on what remains, in eV", "methods_and_checks": ["A threshold is the least energy that an electron has to bring for the parts at rest, with no barrier or resonance calculated, and a negative one means that the step gives out energy. Single points in PySCF, in a triple-zeta basis with diffuse functions (quadruple zeta for CCSD(T)), on ωB97X-D3(BJ) structures, with a shared spin–orbit shift and, unless the value is vertical, zero-point energy. A member may never have been made. Each ion has the lowest form that any start reached. Other isomers weren't searched for, and may lie lower. Thresholds of attachment aren't checked against measurements."], "members": [{"member": "e⁻ + Al(SiH3) → Al⁻ + SiH3", "ωB97M-V": 2.15, "PBE0-D3(BJ)": 1.85, "r²SCAN-D4": 1.63, "B2GP-PLYP-D3(BJ)": 2.08, "CCSD(T)": 1.99}, {"member": "e⁻ + AlMe2(SiH3) → AlMe2⁻ + SiH3", "ωB97M-V": 2.16, "PBE0-D3(BJ)": 2.14, "r²SCAN-D4": 2.08, "B2GP-PLYP-D3(BJ)": 2.16, "CCSD(T)": 2.06}], "agreement": {"margin": 0.05, "all methods": {"on_each_member's_sign": {"agree": 2, "disagree": 0}, "on_each_pair's_order": {"agree": 0, "disagree": 0, "too_close_to_tell": 1}}, "PBE0-D3(BJ) against ωB97M-V": {"on_each_member's_sign": {"agree": 2, "disagree": 0}, "on_each_pair's_order": {"agree": 0, "disagree": 0, "too_close_to_tell": 1}, "mean_difference": -0.16, "mean_absolute_difference_as_percent_of_the_mean_size": 7.4, "mean_absolute_difference_in_changes_between_members_as_percent_of_their_mean_size": null}, "r²SCAN-D4 against ωB97M-V": {"on_each_member's_sign": {"agree": 2, "disagree": 0}, "on_each_pair's_order": {"agree": 0, "disagree": 0, "too_close_to_tell": 1}, "mean_difference": -0.3, "mean_absolute_difference_as_percent_of_the_mean_size": 13.9, "mean_absolute_difference_in_changes_between_members_as_percent_of_their_mean_size": null}, "B2GP-PLYP-D3(BJ) against ωB97M-V": {"on_each_member's_sign": {"agree": 2, "disagree": 0}, "on_each_pair's_order": {"agree": 0, "disagree": 0, "too_close_to_tell": 1}, "mean_difference": -0.035, "mean_absolute_difference_as_percent_of_the_mean_size": 1.6, "mean_absolute_difference_in_changes_between_members_as_percent_of_their_mean_size": null}, "CCSD(T) against ωB97M-V": {"on_each_member's_sign": {"agree": 2, "disagree": 0}, "on_each_pair's_order": {"agree": 0, "disagree": 0, "too_close_to_tell": 1}, "mean_difference": -0.13, "mean_absolute_difference_as_percent_of_the_mean_size": 6.0, "mean_absolute_difference_in_changes_between_members_as_percent_of_their_mean_size": null}}}]}